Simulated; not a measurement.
{"formula": "Ba2PrSbO6", "space_group": "Fm-3m", "property": "band gap under pressure", "method": {"name": "r²SCAN, from cells of slightly less and more volume with the shape and atoms relaxed, at 0 K", "program": "our DFT code", "known_error": "In our tests of r²SCAN on nine mostly stiff crystals without moments, the gap's dE/d ln V was on average 1.0 eV from the measured one and its dE/dP 7 meV per GPa, though a soft crystal's error per GPa can be many times that; none of those tests used our PAW files with 4f in the core."}, "notes": ["With 4f held in the core, the band edges are those of the other electrons, and the real crystal may have a 4f level between them.", "The slopes leave out spin–orbit coupling, which can change them.", "The remaining notes are on the crystal's structure and ground state.", "A real form can lie above another if it is made at high pressure or temperature. DFT can also misrank two forms, as r²SCAN puts rutile above anatase, and hcp Co above bcc.", "Pr is calculated as trivalent, with its 4f electrons held in the core, so their moment and levels are left out. Its PAW file is pslibrary's, regenerated with an added f projector that was set by agreement with VASP.", "Pr's filled 4f level can really lie above the anions' bands, and narrow the gap greatly.", "The gap in r²SCAN is usually too narrow, unless a real 4f level lies inside it.", "The ground state's values with spin–orbit coupling are our DFT code's without it, plus the changes that VASP finds in r²SCAN, since our DFT code can't add it with our PAW files that hold 4f electrons in the core."], "caution": "The crystal's structure or ground state is in some doubt; see the notes after the results.", "structure": {"cell": {"a": 8.639}, "sites": [["Ba", "8c", 0.25, 0.25, 0.25], ["Pr", "4a", 0, 0, 0], ["Sb", "4b", 0.5, 0.5, 0.5], ["O", "24e", 0.2699, 0, 0]], "relaxed_in": "r²SCAN", "starting_structure": "a calculated one from the Materials Project"}, "values": {"gap_slope_with_pressure_meV_per_GPa": 80.0, "gap_slope_with_log_volume_eV": -10.8, "least_direct_gap_slope_with_log_volume_eV": -10.8, "hydrostatic_bulk_modulus_GPa": 135}, "ground_state": {"method": "r²SCAN", "program": "our DFT code", "energy_above_hull_meV_per_atom": 8, "band_gap_eV": 4.8, "band_gap_with_spin_orbit_eV": 4.79, "magnetic_order_without_4f_moments": "none"}, "notes_on_the_results": {"notes": ["With 2% less and more volume (steps of 0.02 in ln V), and the shape and atoms relaxed, the pressure changes by +2.83 and −2.58 GPa, which is a bulk modulus of 135 GPa.", "The r²SCAN gap changes by +215 meV when squeezed and by −217 meV when stretched, so dE/d ln V is −10.81 eV and dE/dP is 80.0 meV per GPa.", "The gap stays direct, so the least direct gap has nearly the same slope.", "The remaining notes are on the crystal's structure and ground state.", "The crystal lies 8 meV per atom above another structure of this formula, one from the Materials Project in space group R-3."]}, "run_times": {"this_property": ["Our DFT code, r²SCAN relaxation in a fixed cell, 3 runs (10 atoms, 6×6×6 k-mesh, 2 steps): 9 to 10 s each on 4 vCPUs (Intel Xeon), summing to 28 s.", "Our DFT code, r²SCAN single point with band energies, 3 runs (10 atoms, 4×4×4 k-mesh, bands at 22 k-points): 7 s each on 4 vCPUs (Intel Xeon), summing to 21 s.", "Together these used 3.3 vCPU-minutes."]}}